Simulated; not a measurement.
{"formula": "WMo3S8", "space_group": "P-6m2", "property": "Pockels effect", "method": {"name": "r²SCAN perturbation theory for χ⁽²⁾, the Raman tensors and the Born charges, and r²SCAN+rVV10 finite displacements for the vibrations at Γ, in a clamped cell at 0 K and at low optical frequency", "program": "The DFT code, with our own scripts for combining those by Veithen, Gonze and Ghosez's formula", "known_error": "In our tests on three crystals whose gaps in r²SCAN are under 1.5 eV, CdSe's r was 0.9 times the measured one, GaAs's 1.4 times, and CuCl's had the wrong sign."}, "notes": ["r is in Voigt's notation, with x along a and z along c. Symmetry gives the entries that aren't listed, and all change sign in the inverted crystal.", "Each largest value is over all polarisations of the light and directions of the field. The field's sense, which isn't given, is the one that makes r positive, and its parts' signs follow that.", "A field E changes the refractive index n by −n³rE/2.", "The values leave out spin–orbit coupling."], "caution": "The crystal's structure or ground state is in some doubt; see the notes after the results.", "structure": {"cell": {"a": 3.172, "c": 24.897}, "sites": [["W", "1a", 0, 0, 0], ["Mo", "1b", 0, 0, 0.5], ["Mo", "2h", "1/3", "2/3", 0.2503], ["S", "2g", 0, 0, 0.1878], ["S", "2g", 0, 0, 0.3128], ["S", "2h", "1/3", "2/3", 0.0627], ["S", "2h", "1/3", "2/3", 0.4375]], "relaxed_in": "r²SCAN+rVV10", "starting_structure": "a calculated one from the Alexandria database"}, "values": {"largest_r_pm_per_V": 0.08, "largest_n3r_pm_per_V": 4.53, "largest_n3r_over_the_permittivity_along_the_field_pm_per_V": 0.32, "of_the_largest_r": {"light_polarised": "along a", "field": "at θ = 90° from z and φ = 90° from x", "electrons_part_pm_per_V": 0.1, "ions_part_pm_per_V": -0.01, "clamped_permittivity_along_the_field": 14.4, "vibrations_that_give_most": [{"frequency_cm-1": 384, "part_pm_per_V": -0.06, "kinetic_energy": "60% on S and 40% on Mo"}, {"frequency_cm-1": 384, "part_pm_per_V": 0.03, "kinetic_energy": "60% on S and 40% on Mo"}, {"frequency_cm-1": 355, "part_pm_per_V": 0.01, "kinetic_energy": "74% on S and 26% on W"}]}, "of_the_largest_n3r_over_the_permittivity": {"light_polarised": "along a", "field": "at θ = 54° from z and φ = 90° from x", "refractive_index": 3.785, "r_pm_per_V": 0.07, "electrons_part_pm_per_V": 0.08, "ions_part_pm_per_V": -0.01, "clamped_permittivity_along_the_field": 11.4, "vibrations_that_give_most": [{"frequency_cm-1": 384, "part_pm_per_V": -0.04, "kinetic_energy": "60% on S and 40% on Mo"}, {"frequency_cm-1": 384, "part_pm_per_V": 0.02, "kinetic_energy": "60% on S and 40% on Mo"}]}, "r_pm_per_V": {"r22": 0.08}, "electrons_parts_pm_per_V": {"r22": 0.1}, "ions_parts_pm_per_V": {"r22": -0.01}, "refractive_indices_for_light_polarised": {"across c": 3.785, "along c": 2.385}}, "ground_state": {"method": "r²SCAN+rVV10", "program": "dft", "energy_above_hull_meV_per_atom": 0, "magnetic_order": "none"}, "notes_on_the_results": {"notes": ["The electrons' response keeps r²SCAN's own gap, which is about 1.1 eV on its k-mesh, though a mesh can miss the band edges. The cell is clamped, as above its acoustic resonances, so the part that a piezoelectric strain adds is left out.", "The product n³r is largest for about the same light and field as r.", "The remaining notes are on the crystal's structure and ground state.", "The crystal's relaxation began in space group P3m1 with 12 atoms in the primitive cell, and ended within 0.03 Å of the higher symmetry of space group P-6m2.", "At its size, the gap in r²SCAN+rVV10 is typically 20 to 40% too narrow, by our tests, and can be under half the real one."]}, "run_times": {"this_property": ["r²SCAN DFPT Raman tensors and χ⁽²⁾ with their ground state (12 atoms, 49 k-points, 288-point k-mesh for the density and further k-points of its own for the field's response): 1.9 min on 16 vCPUs (AMD EPYC).", "r²SCAN+rVV10 finite-difference Γ-point phonons with their ground state (12 atoms, 162 k-points): 67 s on 16 vCPUs (AMD EPYC).", "r²SCAN DFPT permittivity and Born charges with their ground state (12 atoms, 162 k-points, further k-points of its own for the field's response): 25 s on 16 vCPUs (AMD EPYC).", "Together these used 55 vCPU-minutes."]}}